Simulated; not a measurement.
{"formula": "VMoB4", "space_group": "Immm", "property": "Bader charges", "method": {"name": "r²SCAN, with Bader's analysis of the density", "program": "our DFT code", "known_error": "In our tests on over 100 crystals, our DFT code's and VASP's mean charges of an element differed by 0.01 e in the median, and by about 0.3 e at most, in perchlorates, where our DFT code's match a calculation with all the electrons."}, "notes": ["A Bader charge is not an oxidation state: in a salt it's usually smaller, and in an alloy it also counts how the atoms share the space.", "Our own script averages the atoms' charges, and gives any maximum of the density on a bond between two like atoms of a non-metal or metalloid to those atoms.", "Electrons between the atoms, as in an electride, count as an atom's unless the density has a maximum there."], "caution": "The crystal's structure or ground state is in some doubt; see the notes after the results.", "values": {"mean_charges_e": {"V": 1.31, "Mo": 1.03, "B": -0.59}, "mean_basin_volumes_Å3": {"V": 8.2, "Mo": 11.4, "B": 7.5}}, "structure": {"cell": {"a": 3.023, "b": 5.246, "c": 6.263}, "sites": [["V", "2a", 0, 0, 0], ["Mo", "2c", 0.5, 0.5, 0], ["B", "8l", 0, 0.3339, 0.2541]], "relaxed_in": "r²SCAN", "starting_structure": "a calculated one from the Alexandria database"}, "ground_state": {"method": "r²SCAN", "program": "our DFT code", "energy_above_hull_meV_per_atom": 94, "magnetic_order": "antiferromagnetic", "kind_of_order_is_decided_in_this_method": false}, "notes_on_the_results": {"notes": ["The remaining notes are on the crystal's structure and ground state.", "The magnetic order is undecided, since the lowest states are too close to rank with confidence. Only some starts reach its moments, and DFT often gives such a metal moments that the real one lacks, so this one's may not be real."]}, "run_times": {"this_property": ["Our DFT code, r²SCAN single point with Bader charges (12 atoms, 1,024 k-points, spin-polarised): 66 s on 16 vCPUs (Intel Xeon)."]}}